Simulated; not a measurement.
{"formula": "Rb4Sm3PuS8", "space_group": "R-3m", "property": "relaxed structure and formation energy", "method": {"name": "r²SCAN+rVV10", "program": "Our DFT code, and our DFT code for spin–orbit coupling", "known_error": "On compounds of Pa to Cm in our tests, with or without rVV10, it missed over 50 measured formation enthalpies by 0.07 to 0.08 eV per atom and 147 volumes by 2.2% on average."}, "notes": ["A learned potential took the relaxation's first steps, and DFT finished it. No distortion of lower symmetry was looked for, except any that an order of spins or orbitals brings, so the crystal may be unstable against one.", "The values with spin–orbit coupling rest on a further run, with no atom moved and the spins started along c. All the others leave it out. With Pa to Cm we haven't tested the coupling's effect on the formation energy against measurement, and it can differ much between functionals and between programs.", "The hull is built from a list of measured and predicted phases of these elements, in the same method. Most of those were relaxed by a learned potential and then loosely by DFT, which in a few left the potential's cell as it was.", "The density takes Pu's mass number as 244.", "A label such as Rb1 counts that element's sites, in the structure's order.", "Our list of phases has no other structure of this formula, so none was compared.", "Sm is calculated as trivalent, with its 4f electrons held in the core, so their moment and levels are left out. Its PAW file is pslibrary's, regenerated with an added f projector that was set by agreement with VASP.", "A partly filled 5f shell has several states in r²SCAN, and a calculation can end in one that is up to 0.1 eV per atom above the lowest, with another gap and another ranking of the magnetic orders.", "The moments on plutonium are the spins alone, without the orbital moment, which opposes the spin and is usually as large or larger. The real moments on plutonium, and their order, may be quite different, or they may vanish. With five 5f electrons plutonium's real moment is about 1 μB at most, and with six it is zero, so a larger spin here doesn't mean a larger real moment.", "Plutonium has no stable isotope, so this crystal is radioactive.", "Whether the band gap is direct is left open, since the calculated cell is nearly 4 copies of a smaller one, whose bands it folds together. r²SCAN puts the filled 5f levels of plutonium too high and the empty ones too low, so the real gap may be much wider than r²SCAN's.", "With spin–orbit coupling a gap in r²SCAN+rVV10 is usually too narrow, so it needn't be nearer the real one than the gap without.", "r²SCAN+rVV10 can choose the wrong magnetic order, or give one to a crystal that really has none."], "caution": "Some of these results are doubtful; see the notes after them.", "structure": {"cell": {"a": 8.278, "c": 22.829}, "sites": [["Rb", "3a", 0, 0, 0], ["Rb", "9e", 0.5, 0, 0], ["Sm", "9d", 0.5, 0, 0.5], ["Pu", "3b", 0, 0, 0.5], ["S", "6c", 0, 0, 0.2327], ["S", "18h", 0.1668, 0.8332, 0.5656]], "relaxed_in": "r²SCAN+rVV10", "before_relaxation": {"source": "a calculated one from the Alexandria database", "space_group": "R-3m", "cell": {"a": 8.347, "c": 23.06}, "sites": [["Rb", "3a", 0, 0, 0], ["Rb", "9e", 0.5, 0, 0], ["Sm", "9d", 0.5, 0, 0.5], ["Pu", "3b", 0, 0, 0.5], ["S", "6c", 0, 0, 0.232], ["S", "18h", 0.1659, 0.8341, 0.5646]]}}, "values": {"formation_energy_eV_per_atom": -2.103, "energy_above_hull_meV_per_atom": 0, "band_gap_eV": 0.95, "density_g_per_cm3": 4.76, "volume_Å3_per_atom": 28.23, "magnetic_order_without_4f_moments": "ferromagnetic", "kind_of_order_is_decided_in_this_method": false, "net_moment_without_4f_moments_μB_per_formula_unit": 5.0, "formation_energy_with_spin_orbit_eV_per_atom": -2.099, "band_gap_with_spin_orbit_eV": 0.8, "dimensions_of_bonding": 3, "is_polar": false, "nearest_neighbours_Å": {"Pu–S": 2.82, "Sm–S": 2.82, "Rb–S": 3.32}, "neighbours": {"Rb1": "6 S at 3.32 Å [RbS₆ octahedron, angles 77 to 103°]", "Rb2": "6 S at 3.32 Å [RbS₆ octahedron, angles 77 to 103°]", "Sm": "6 S (4 at 2.82 and 2 at 2.83 Å) [SmS₆ octahedron, angles 86 to 94°]", "Pu": "6 S at 2.82 Å [PuS₆ octahedron, angles 86 to 94°]", "S1": "3 Sm at 2.83 Å and 3 Rb at 3.32 Å", "S2": "2 Sm at 2.82 Å, 1 Pu at 2.82 Å and 3 Rb at 3.32 Å"}, "lowest_mixture_of_other_formulas": [{"formula": "RbSmS2", "space_group": "R-3m", "share_of_atoms": 0.75, "formation_energy_eV_per_atom": -2.153, "structure_is_from": "the Materials Project"}, {"formula": "RbPuS2", "space_group": "R-3m", "share_of_atoms": 0.25, "formation_energy_eV_per_atom": -1.953, "structure_is_by_analogy": true}], "energy_above_that_mixture_meV_per_atom": -1}, "notes_on_the_results": {"notes": ["Through its 6 S, Sm shares edges with 4 Sm and 2 Pu. Through its 6 S, Pu shares edges with 6 Sm. That count leaves out Rb.", "The formation energy is relative to bcc Rb, rhombohedral Sm (with weak antiferromagnetic 5d moments in r²SCAN+rVV10; another order or stacking of that metal may lie slightly lower), distorted δ-Pu (not its usual form, antiferromagnetic in r²SCAN+rVV10, unlike the real metal) and orthorhombic S₈.", "Formation energies here have false steps from one lanthanide to the next. The energy above the hull mostly cancels these steps. These calculations overstate the lanthanides' contraction. In our r²SCAN tests against measured cells, insulators' volumes were typically 2% too large with Pr or Nd and 1 to 2% too small with Dy to Tm, against 0.5% too large with Y, La or Lu. Sm's empty 4f level may really lie below the conduction band, and narrow the gap.", "The magnetic order is undecided, since the lowest states are too close to rank with confidence. The spins lie 8.3 Å or more apart and hardly couple, so they would be paramagnetic at all but the lowest temperatures.", "The earlier builds can't add it with PAW files that hold 4f electrons in the core. The runs started from the ground state's moments, but not from its filling of the f orbitals, and may have ended in another. The two runs' gaps are 0.87 eV with the coupling and 1.01 eV without it, and the gap that is given adds that change to the ground state's own. The run with the coupling was started afresh, and also from the state without it. The starts ended within 0.1 meV per atom of each other, and the first is given. The spins' common axis was held where it started, and another may be lower in energy."]}, "run_times": {"relaxation_and_ground_state": ["The learned potential PET-OMat, first guess at the structure, which DFT may not use (16 atoms): 6 s on 4 vCPUs (Intel Xeon).", "Our DFT code, r²SCAN+rVV10 single point, 2 runs (16 atoms, spin-polarised): 92 s (3×3×3 k-mesh, light settings) and 2.2 min (25 k-points) on 4 vCPUs (Intel Xeon).", "Our DFT code, r²SCAN+rVV10 single point, 19 runs (spin-polarised): from 17 s (16 atoms, 36 k-points, light settings) to 3.3 min (32 atoms, 64 k-points) on 16 vCPUs, summing to 17 min.", "Our DFT code, r²SCAN+rVV10 single point (32 atoms, 64 k-points, spin-polarised): 6.4 min on 32 vCPUs (AMD EPYC).", "Our DFT code, r²SCAN+rVV10 relaxation, 4 runs (spin-polarised): from 80 s (32 atoms, 15 k-points, 4 steps) to 6.3 min (32 atoms, 15 k-points, 6 steps) on 16 vCPUs, summing to 15 min.", "Our DFT code, r²SCAN+rVV10 relaxation (32 atoms, 12 k-points, spin-polarised, 4 steps): 5.7 min on 32 vCPUs (AMD EPYC).", "Our DFT code, r²SCAN+rVV10 relaxation, with its SCF unconverged (32 atoms, 12 k-points, spin-polarised): 2.6 min on 16 vCPUs (AMD EPYC).", "Our DFT code, r²SCAN+rVV10 single point, with its SCF unconverged (32 atoms, 64 k-points, spin-polarised): 28 min on 16 vCPUs (Intel Xeon).", "Our DFT code, r²SCAN+rVV10 single point with band energies, 2 runs (16 atoms, 100 k-points, spin-polarised): 68 s (bands at 30 k-points) and 81 s (bands at 109 k-points) on 16 vCPUs (Intel Xeon).", "Our DFT code, r²SCAN+rVV10 single point with band energies (16 atoms, 3×3×3 k-mesh, bands at 15 k-points, spin-polarised): 23 s on 16 vCPUs (Intel Xeon).", "Our DFT code, r²SCAN+rVV10+SOC single point with band energies, 2 runs (16 atoms, 3×3×3 k-mesh, bands at 15 k-points, with a search for the band edges over many further k-points): 2.1 min and 3.9 min (after an SCF without the coupling) on 16 vCPUs (Intel Xeon).", "Together these used 26 vCPU-hours."]}}